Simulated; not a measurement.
{"formula": "RaNiO2", "space_group": "Cmcm", "property": "effective masses", "method": {"name": "r²SCAN+U without spin–orbit coupling or phonons, as the bare bands' conductivity masses, averaged over each edge's carriers at 300 K", "program": "The DFT code and BoltzTraP2 26.3.1", "known_error": "We have no test on the edges of a gap that may lie between d levels, whose masses depend strongly on the functional and the U."}, "notes": ["A carrier's mass is the harmonic mean over directions.", "The distance to the next band is the least at one k-point, among the states within 0.1 eV of the edge.", "The remaining notes are on the crystal's structure and ground state.", "Nearly all the compounds of Ra from which the hull is built are copies of like elements' compounds, so a missing competing phase is likelier than usual.", "In a compound of low-spin Fe, Co or Ni without moments, the gap in r²SCAN+U can be too wide as well as too narrow."], "structure": {"cell": {"a": 5.831, "b": 9.571, "c": 4.792}, "sites": [["Ra", "4c", 0, 0.3447, 0.25], ["Ni", "4a", 0, 0, 0], ["O", "8g", 0.2157, 0.0767, 0.25]], "relaxed_in": "r²SCAN+U (U = 2.4 eV on Ni)", "starting_structure": "a guess, made by putting other elements into another crystal's structure, with its cell estimated from like compounds, by learned potentials and a fit to DFT's volumes"}, "values": {"electron_mass_mₑ": 1.6, "electron_masses_by_direction_mₑ": {"along c": 1.0, "along a": 1.6, "along b": 4.2}, "electron_density_of_states_mass_mₑ": 5.9, "effective_density_of_conduction_states_at_300_K_per_cm3": 3.6e+20, "conduction_bottom_at": "Γ", "distance_to_the_next_conduction_band_eV": 0.0, "hole_mass_mₑ": 1.8, "hole_masses_by_direction_mₑ": {"along c": 0.71, "along a": 5.1, "along b": 12}, "hole_density_of_states_mass_mₑ": 3.0, "effective_density_of_valence_states_at_300_K_per_cm3": 1.3e+20, "valence_top_at": "Γ", "distance_to_the_next_valence_band_eV": 0.19}, "ground_state": {"method": "r²SCAN+U", "program": "dft", "energy_above_hull_meV_per_atom": 0, "magnetic_order": "none"}, "run_times": {"this_property": ["r²SCAN+U single point with band energies, 2 runs (8 atoms, 288 k-points): 26 s (bands at 96 k-points) and 30 s (bands at 72 k-points) on 4 vCPUs (Intel Xeon).", "r²SCAN+U single point with band energies, 4 runs (8 atoms, 288 k-points): from 7 s (bands at 261 k-points) to 24 s (bands at 320 k-points) on 16 vCPUs, summing to 61 s.", "BoltzTraP2, band interpolation and Boltzmann transport (8 atoms, 4 bands, 679 irreducible k-points): 24 s on 4 vCPUs (AMD EPYC).", "Together these used 22 vCPU-minutes."]}}